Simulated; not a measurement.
{"formula": "Sr5(PO4)3Br", "space_group": "P6_3/m", "property": "infrared spectrum", "method": {"name": "r²SCAN, from the harmonic vibrations at Γ and the Born charges", "program": "dft", "known_error": "In our tests of r²SCAN on 200 measured infrared and Raman lines of 41 crystals, half of the frequencies were within 1.6% and nine in ten within 7%, soft ones worst, but no intensity was compared with a measurement."}, "notes": ["By symmetry, the optical modes are 12Ag + 8E1g + 12E2g, seen in Raman spectra alone; 8Au + 12E1u, seen in infrared spectra alone; and 8Bg + 13Bu + 9E2u, seen in neither.", "Only a few kinds of bond are examined in naming a mode's motion, so it may also stretch others.", "The lines are at their harmonic, transverse frequencies. Stability away from Γ wasn't calculated. Intensities are areas, averaged over directions and for a mole of the formula as it's written. A relative one has the largest as 100, and is null where symmetry forbids the line. Brackets give the direction of the field that is absorbed. Only the main shares of the kinetic energy are given.", "The remaining notes are on the crystal's structure and ground state.", "The gap in r²SCAN is typically 20 to 30% too narrow, by our tests."], "values": {"infrared_active_lines": 20, "strongest_line_cm-1": 1008, "its_intensity_km_per_mol": 4552, "total_intensity_km_per_mol": 11944, "highest_polar_longitudinal_frequency_cm-1": 1095, "lines": [{"frequency_cm-1": 69, "symmetry": "Au (∥ c)", "relative_intensity": 0, "raman_active": false, "kinetic_energy": "Br 75%, O 17%"}, {"frequency_cm-1": 69, "symmetry": "E1u (⊥ c)", "relative_intensity": 0, "raman_active": false, "kinetic_energy": "Sr 49%, Br 26%, O 22%"}, {"frequency_cm-1": 72, "symmetry": "E1g", "relative_intensity": null, "raman_active": true, "kinetic_energy": "Sr 58%, O 40%"}, {"frequency_cm-1": 75, "symmetry": "E2u", "relative_intensity": null, "raman_active": false, "kinetic_energy": "Sr 35%, Br 32%, O 29%"}, {"frequency_cm-1": 81, "symmetry": "E2g", "relative_intensity": null, "raman_active": true, "kinetic_energy": "Sr 78%, O 20%"}, {"frequency_cm-1": 90, "symmetry": "Ag", "relative_intensity": null, "raman_active": true, "kinetic_energy": "Sr 91%"}, {"frequency_cm-1": 90, "symmetry": "Bg", "relative_intensity": null, "raman_active": false, "kinetic_energy": "Sr 54%, O 46%"}, {"frequency_cm-1": 92, "symmetry": "Bu", "relative_intensity": null, "raman_active": false, "kinetic_energy": "Sr 68%, O 19%"}, {"frequency_cm-1": 97, "symmetry": "E1g", "relative_intensity": null, "raman_active": true, "kinetic_energy": "Sr 70%, O 20%"}, {"frequency_cm-1": 97, "symmetry": "E2g", "relative_intensity": null, "raman_active": true, "kinetic_energy": "Sr 83%"}, {"frequency_cm-1": 103, "symmetry": "E2u", "relative_intensity": null, "raman_active": false, "kinetic_energy": "Sr 81%"}, {"frequency_cm-1": 109, "symmetry": "E1u (⊥ c)", "relative_intensity": 12, "raman_active": false, "kinetic_energy": "Sr 62%, O 27%"}, {"frequency_cm-1": 110, "symmetry": "Bu", "relative_intensity": null, "raman_active": false, "kinetic_energy": "Sr 43%, O 33%, Br 21%"}, {"frequency_cm-1": 113, "symmetry": "Bg", "relative_intensity": null, "raman_active": false, "kinetic_energy": "Sr 62%, O 31%"}, {"frequency_cm-1": 116, "symmetry": "Au (∥ c)", "relative_intensity": 0, "raman_active": false, "kinetic_energy": "Sr 54%, O 44%"}, {"frequency_cm-1": 125, "symmetry": "Bu", "relative_intensity": null, "raman_active": false, "kinetic_energy": "Sr 58%, O 32%"}, {"frequency_cm-1": 129, "symmetry": "E2u", "relative_intensity": null, "raman_active": false, "kinetic_energy": "Br 50%, Sr 36%"}, {"frequency_cm-1": 131, "symmetry": "Ag", "relative_intensity": null, "raman_active": true, "kinetic_energy": "O 47%, Sr 39%"}, {"frequency_cm-1": 138, "symmetry": "Au (∥ c)", "relative_intensity": 4, "raman_active": false, "kinetic_energy": "Sr 47%, O 38%"}, {"frequency_cm-1": 141, "symmetry": "E2g", "relative_intensity": null, "raman_active": true, "kinetic_energy": "O 57%, Sr 22%, P 21%", "motion": "shifts PO₄ groups"}, {"frequency_cm-1": 145, "symmetry": "E1g", "relative_intensity": null, "raman_active": true, "kinetic_energy": "O 56%, Sr 43%"}, {"frequency_cm-1": 150, "symmetry": "Bu", "relative_intensity": null, "raman_active": false, "kinetic_energy": "Br 73%, Sr 16%"}, {"frequency_cm-1": 151, "symmetry": "E1u (⊥ c)", "relative_intensity": 2, "raman_active": false, "kinetic_energy": "Br 49%, Sr 41%"}, {"frequency_cm-1": 153, "symmetry": "Ag", "relative_intensity": null, "raman_active": true, "kinetic_energy": "O 61%, Sr 20%, P 19%", "motion": "shifts PO₄ groups"}, {"frequency_cm-1": 155, "symmetry": "E2g", "relative_intensity": null, "raman_active": true, "kinetic_energy": "O 55%, Sr 33%"}, {"frequency_cm-1": 162, "symmetry": "E2u", "relative_intensity": null, "raman_active": false, "kinetic_energy": "O 58%, Sr 27%"}, {"frequency_cm-1": 163, "symmetry": "E1u (⊥ c)", "relative_intensity": 15, "raman_active": false, "kinetic_energy": "Sr 61%, O 28%"}, {"frequency_cm-1": 177, "symmetry": "Bg", "relative_intensity": null, "raman_active": false, "kinetic_energy": "Sr 57%, O 43%"}, {"frequency_cm-1": 178, "symmetry": "Ag", "relative_intensity": null, "raman_active": true, "kinetic_energy": "Sr 85%"}, {"frequency_cm-1": 181, "symmetry": "E1u (⊥ c)", "relative_intensity": 2, "raman_active": false, "kinetic_energy": "O 62%, P 21%", "motion": "shifts PO₄ groups"}, {"frequency_cm-1": 182, "symmetry": "E1g", "relative_intensity": null, "raman_active": true, "kinetic_energy": "O 70%, Sr 19%"}, {"frequency_cm-1": 187, "symmetry": "E2g", "relative_intensity": null, "raman_active": true, "kinetic_energy": "Sr 68%, O 23%"}, {"frequency_cm-1": 195, "symmetry": "E2u", "relative_intensity": null, "raman_active": false, "kinetic_energy": "O 82%", "motion": "turns PO₄ groups"}, {"frequency_cm-1": 205, "symmetry": "Bu", "relative_intensity": null, "raman_active": false, "kinetic_energy": "O 53%, Sr 24%, P 22%", "motion": "shifts PO₄ groups"}, {"frequency_cm-1": 209, "symmetry": "Ag", "relative_intensity": null, "raman_active": true, "kinetic_energy": "Sr 47%, O 42%"}, {"frequency_cm-1": 209, "symmetry": "Au (∥ c)", "relative_intensity": 12, "raman_active": false, "kinetic_energy": "O 54%, Sr 33%"}, {"frequency_cm-1": 212, "symmetry": "Bu", "relative_intensity": null, "raman_active": false, "kinetic_energy": "Sr 73%, O 18%"}, {"frequency_cm-1": 214, "symmetry": "Bg", "relative_intensity": null, "raman_active": false, "kinetic_energy": "O 64%, P 31%", "motion": "shifts PO₄ groups"}, {"frequency_cm-1": 221, "symmetry": "Au (∥ c)", "relative_intensity": 3, "raman_active": false, "kinetic_energy": "O 90%", "motion": "turns PO₄ groups"}, {"frequency_cm-1": 225, "symmetry": "Bg", "relative_intensity": null, "raman_active": false, "kinetic_energy": "O 79%, Sr 20%", "motion": "turns PO₄ groups"}, {"frequency_cm-1": 229, "symmetry": "E2u", "relative_intensity": null, "raman_active": false, "kinetic_energy": "O 79%", "motion": "turns PO₄ groups"}, {"frequency_cm-1": 232, "symmetry": "E1g", "relative_intensity": null, "raman_active": true, "kinetic_energy": "O 80%", "motion": "turns PO₄ groups"}, {"frequency_cm-1": 240, "symmetry": "Ag", "relative_intensity": null, "raman_active": true, "kinetic_energy": "O 72%, Sr 15%"}, {"frequency_cm-1": 242, "symmetry": "Bu", "relative_intensity": null, "raman_active": false, "kinetic_energy": "O 71%"}, {"frequency_cm-1": 243, "symmetry": "E2g", "relative_intensity": null, "raman_active": true, "kinetic_energy": "O 67%, P 18%"}, {"frequency_cm-1": 253, "symmetry": "E1u (⊥ c)", "relative_intensity": 9, "raman_active": false, "kinetic_energy": "O 68%, Sr 20%"}, {"frequency_cm-1": 410, "symmetry": "Bg", "relative_intensity": null, "raman_active": false, "kinetic_energy": "O 99%", "motion": "bends PO₄ groups"}, {"frequency_cm-1": 412, "symmetry": "E1g", "relative_intensity": null, "raman_active": true, "kinetic_energy": "O 100%", "motion": "bends PO₄ groups"}, {"frequency_cm-1": 418, "symmetry": "E2u", "relative_intensity": null, "raman_active": false, "kinetic_energy": "O 100%", "motion": "bends PO₄ groups"}, {"frequency_cm-1": 427, "symmetry": "E2g", "relative_intensity": null, "raman_active": true, "kinetic_energy": "O 99%", "motion": "bends PO₄ groups"}, {"frequency_cm-1": 430, "symmetry": "Ag", "relative_intensity": null, "raman_active": true, "kinetic_energy": "O 97%", "motion": "bends PO₄ groups"}, {"frequency_cm-1": 440, "symmetry": "E1u (⊥ c)", "relative_intensity": 0, "raman_active": false, "kinetic_energy": "O 99%", "motion": "bends PO₄ groups"}, {"frequency_cm-1": 450, "symmetry": "Au (∥ c)", "relative_intensity": 0, "raman_active": false, "kinetic_energy": "O 100%", "motion": "bends PO₄ groups"}, {"frequency_cm-1": 453, "symmetry": "Bu", "relative_intensity": null, "raman_active": false, "kinetic_energy": "O 97%", "motion": "bends PO₄ groups"}, {"frequency_cm-1": 549, "symmetry": "E2u", "relative_intensity": null, "raman_active": false, "kinetic_energy": "O 75%, P 24%", "motion": "bends PO₄ groups"}, {"frequency_cm-1": 550, "symmetry": "Au (∥ c)", "relative_intensity": 9, "raman_active": false, "kinetic_energy": "O 74%, P 25%", "motion": "bends PO₄ groups"}, {"frequency_cm-1": 553, "symmetry": "E1u (⊥ c)", "relative_intensity": 7, "raman_active": false, "kinetic_energy": "O 74%, P 26%", "motion": "bends PO₄ groups"}, {"frequency_cm-1": 556, "symmetry": "Bu", "relative_intensity": null, "raman_active": false, "kinetic_energy": "O 71%, P 28%", "motion": "bends PO₄ groups"}, {"frequency_cm-1": 560, "symmetry": "E2g", "relative_intensity": null, "raman_active": true, "kinetic_energy": "O 72%, P 27%", "motion": "bends PO₄ groups"}, {"frequency_cm-1": 566, "symmetry": "Ag", "relative_intensity": null, "raman_active": true, "kinetic_energy": "O 76%, P 23%", "motion": "bends PO₄ groups"}, {"frequency_cm-1": 573, "symmetry": "E1g", "relative_intensity": null, "raman_active": true, "kinetic_energy": "O 78%, P 22%", "motion": "bends PO₄ groups"}, {"frequency_cm-1": 584, "symmetry": "E1u (⊥ c)", "relative_intensity": 11, "raman_active": false, "kinetic_energy": "O 76%, P 23%", "motion": "bends PO₄ groups"}, {"frequency_cm-1": 584, "symmetry": "Bg", "relative_intensity": null, "raman_active": false, "kinetic_energy": "O 82%, P 17%", "motion": "bends PO₄ groups"}, {"frequency_cm-1": 593, "symmetry": "Ag", "relative_intensity": null, "raman_active": true, "kinetic_energy": "O 77%, P 22%", "motion": "bends PO₄ groups"}, {"frequency_cm-1": 594, "symmetry": "E2g", "relative_intensity": null, "raman_active": true, "kinetic_energy": "O 79%, P 21%", "motion": "bends PO₄ groups"}, {"frequency_cm-1": 595, "symmetry": "Bu", "relative_intensity": null, "raman_active": false, "kinetic_energy": "O 83%, P 16%", "motion": "bends PO₄ groups"}, {"frequency_cm-1": 939, "symmetry": "E1u (⊥ c)", "relative_intensity": 6, "raman_active": false, "kinetic_energy": "O 98%", "motion": "stretches P–O symmetrically"}, {"frequency_cm-1": 939, "symmetry": "Bu", "relative_intensity": null, "raman_active": false, "kinetic_energy": "O 99%", "motion": "stretches P–O symmetrically"}, {"frequency_cm-1": 940, "symmetry": "Ag", "relative_intensity": null, "raman_active": true, "kinetic_energy": "O 99%", "motion": "stretches P–O symmetrically"}, {"frequency_cm-1": 941, "symmetry": "E2g", "relative_intensity": null, "raman_active": true, "kinetic_energy": "O 98%", "motion": "stretches P–O symmetrically"}, {"frequency_cm-1": 1003, "symmetry": "E2g", "relative_intensity": null, "raman_active": true, "kinetic_energy": "O 58%, P 42%", "motion": "stretches P–O antisymmetrically"}, {"frequency_cm-1": 1008, "symmetry": "E1u (⊥ c)", "relative_intensity": 100, "raman_active": false, "kinetic_energy": "O 57%, P 42%", "motion": "stretches P–O antisymmetrically"}, {"frequency_cm-1": 1013, "symmetry": "Ag", "relative_intensity": null, "raman_active": true, "kinetic_energy": "O 57%, P 43%", "motion": "stretches P–O antisymmetrically"}, {"frequency_cm-1": 1018, "symmetry": "Bu", "relative_intensity": null, "raman_active": false, "kinetic_energy": "O 58%, P 41%", "motion": "stretches P–O antisymmetrically"}, {"frequency_cm-1": 1023, "symmetry": "Au (∥ c)", "relative_intensity": 56, "raman_active": false, "kinetic_energy": "O 58%, P 42%", "motion": "stretches P–O antisymmetrically"}, {"frequency_cm-1": 1032, "symmetry": "E2g", "relative_intensity": null, "raman_active": true, "kinetic_energy": "O 57%, P 43%", "motion": "stretches P–O antisymmetrically"}, {"frequency_cm-1": 1032, "symmetry": "E1g", "relative_intensity": null, "raman_active": true, "kinetic_energy": "O 56%, P 43%", "motion": "stretches P–O antisymmetrically"}, {"frequency_cm-1": 1033, "symmetry": "E2u", "relative_intensity": null, "raman_active": false, "kinetic_energy": "O 57%, P 43%", "motion": "stretches P–O antisymmetrically"}, {"frequency_cm-1": 1042, "symmetry": "Ag", "relative_intensity": null, "raman_active": true, "kinetic_energy": "O 57%, P 43%", "motion": "stretches P–O antisymmetrically"}, {"frequency_cm-1": 1052, "symmetry": "Bg", "relative_intensity": null, "raman_active": false, "kinetic_energy": "O 56%, P 44%", "motion": "stretches P–O antisymmetrically"}, {"frequency_cm-1": 1054, "symmetry": "E1u (⊥ c)", "relative_intensity": 14, "raman_active": false, "kinetic_energy": "O 56%, P 44%", "motion": "stretches P–O antisymmetrically"}, {"frequency_cm-1": 1095, "symmetry": "Bu", "relative_intensity": null, "raman_active": false, "kinetic_energy": "O 55%, P 45%", "motion": "stretches P–O antisymmetrically"}]}, "structure": {"cell": {"a": 9.993, "c": 7.205}, "sites": [["Sr", "4f", "1/3", "2/3", 0.0019], ["Sr", "6h", 0.0066, 0.2633, 0.25], ["P", "6h", 0.4098, 0.3724, 0.25], ["O", "6h", 0.1394, 0.6564, 0.25], ["O", "6h", 0.5354, 0.1244, 0.25], ["O", "12i", 0.0909, 0.3595, 0.5762], ["Br", "2b", 0, 0, 0]], "relaxed_in": "r²SCAN", "starting_structure": "a measured one from the Crystallography Open Database"}, "ground_state": {"method": "r²SCAN", "program": "dft", "energy_above_hull_meV_per_atom": 0, "magnetic_order": "none"}, "notes_on_the_results": {"notes": ["The Born charges, as means over directions and each element's atoms, are 2.52 for Sr, 3.34 for P, −1.79 for O and −1.13 for Br. A line's dipole needn't follow from the mean Born charges, since their principal values run from −2.69 to −1.32 for O."]}, "run_times": {"this_property": ["r²SCAN DFPT Γ-point phonons, permittivity and Born charges with their ground state (42 atoms, 36 k-points, further k-points of its own for the field's response): 3.0 min on 16 vCPUs (AMD EPYC)."]}}